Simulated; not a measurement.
{"formula": "Pt2Sn", "space_group": "Pnma", "property": "relaxed structure and formation energy", "method": {"name": "r²SCAN", "program": "our DFT code", "known_error": "On alloys and other crystals with few anions or none in our tests, it missed measured formation enthalpies by 0.05 eV per atom and volumes by 1.5% on average. Its competing phases and elements may have used any of our builds. Put on one zero, their energies agreed within 0.13 meV per atom in nine of ten, but about one magnetic run in fifty ended in another state."}, "notes": ["A learned potential took the relaxation's first steps, and DFT finished it. No distortion of lower symmetry was looked for, except any that an order of spins or orbitals brings, so the crystal may be unstable against one.", "The values with spin–orbit coupling rest on a further run, with no atom moved. All the others leave it out. In our tests on six compounds, our DFT code and VASP differed by 0.01 eV per atom on average in the coupling's effect on the formation energy.", "The hull is built from a list of measured and predicted phases of these elements, in the same method. Most of those were relaxed by a learned potential and then loosely by DFT, which in a few left the potential's cell as it was.", "In our tests the cohesive energies of 22 transition metals missed by 0.4 eV per atom on average, and a compound carries its elements' errors in proportion.", "The states at the Fermi level are averaged over about 0.1 eV.", "A label such as Pt1 counts that element's sites, in the structure's order.", "The formation energy is relative to fcc Pt and grey Sn.", "r²SCAN puts grey tin, the reference for Sn, about 0.1 eV per atom too far below white tin, the metal (against the real difference in Mehl et al., arXiv:2010.07168). So a metal's formation energy can be about 0.1 eV too high for each Sn atom, as our fit to measured intermetallics also finds, with a wide scatter. That changes its energy above the hull only where elemental Sn is a competing phase."], "structure": {"cell": {"a": 6.428, "b": 3.721, "c": 8.755}, "sites": [["Pt", "4c", 0.0884, 0.25, 0.1977], ["Pt", "4c", 0.1116, 0.25, 0.5954], ["Sn", "4c", 0.1955, 0.25, 0.9022]], "relaxed_in": "r²SCAN", "before_relaxation": {"source": "a calculated one from the Alexandria database", "space_group": "Pnma", "cell": {"a": 6.502, "b": 3.708, "c": 8.88}, "sites": [["Pt", "4c", 0.0903, 0.25, 0.1988], ["Pt", "4c", 0.1102, 0.25, 0.5955], ["Sn", "4c", 0.1939, 0.25, 0.9029]]}}, "values": {"formation_energy_eV_per_atom": -0.391, "energy_above_hull_meV_per_atom": 73, "cohesive_energy_eV_per_atom": 5.26, "band_gap_eV": 0.0, "states_at_fermi_level_per_eV_per_atom": 0.27, "unenhanced_sommerfeld_coefficient_mJ_per_K2_per_mol_of_atoms": 0.63, "density_g_per_cm3": 16.14, "volume_Å3_per_atom": 17.45, "magnetic_order": "none", "formation_energy_with_spin_orbit_eV_per_atom": -0.338, "band_gap_with_spin_orbit_eV": 0.0, "states_at_fermi_level_with_spin_orbit_per_eV_per_atom": 0.28, "dimensions_of_bonding": 3, "is_polar": false, "nearest_neighbours_Å": {"Pt–Sn": 2.67}, "neighbours": {"Pt1": "5 Sn (1 at 2.68, 2 at 2.75 and 2 at 2.93 Å) and 4 Pt (2 at 2.83 and 2 at 2.90 Å)", "Pt2": "4 Sn (1 at 2.67, 1 at 2.74 and 2 at 2.80 Å) and 6 Pt (2 at 2.83, 2 at 2.88 and 2 at 2.90 Å)", "Sn": "9 Pt at 2.67 to 2.93 Å"}, "shortest_distances_of_other_pairs_Å": {"Sn–Sn": 3.56}, "lowest_mixture_of_other_formulas": [{"formula": "Pt3Sn", "space_group": "Pm-3m", "share_of_atoms": 0.667, "formation_energy_eV_per_atom": -0.393, "structure_is_from": "the Materials Project"}, {"formula": "PtSn", "space_group": "P6_3/mmc", "share_of_atoms": 0.333, "formation_energy_eV_per_atom": -0.607, "structure_is_from": "the Materials Project"}], "energy_above_that_mixture_meV_per_atom": 73}, "notes_on_the_results": {"notes": ["Another structure of this formula, one built by analogy with a form of Pt₂Si, in space group I4/mmm, lies 15 meV per atom below the crystal. That structure has a formation energy of −0.406 eV per atom and 19.3 Å³ per atom, and is listed with 3 atoms in its primitive cell. On its own mesh of k-points, that structure's gap is zero in r²SCAN.", "No lower state came from starting with parallel spins.", "Its electrons could fill whole bands, but these overlap the next by at least 1.74 eV."]}, "run_times": {"relaxation_and_ground_state": ["The learned potential PET-MAD, first guess at the structure, which DFT may not use (12 atoms): 15 s on 4 vCPUs (AMD EPYC).", "Our DFT code, r²SCAN single point, 5 runs (12 atoms): from 12 s (144 k-points, light settings) to 38 s (144 k-points, spin-polarised, light settings) on 4 vCPUs (Intel Xeon), summing to 1.9 min.", "Our DFT code, r²SCAN relaxation (12 atoms, 200 k-points, 8 steps): 36 s on 4 vCPUs (Intel Xeon 6975P-C).", "Our DFT code, r²SCAN relaxation (12 atoms, 432 k-points, 6 steps): 13 s on 16 vCPUs (AMD EPYC).", "Our DFT code, r²SCAN single point with band energies (12 atoms, 216 k-points, bands at 219 k-points): 48 s on 4 vCPUs (Intel Xeon 6975P-C).", "Our DFT code, r²SCAN single point with density of states (12 atoms, 108 k-points, 864-point k-mesh for the density of states): 19 s on 16 vCPUs (AMD EPYC).", "Our DFT code, r²SCAN+SOC single point with density of states (12 atoms, 108 k-points, 864-point k-mesh for the density of states): 77 s on 16 vCPUs (Intel Xeon).", "Together these used 43 vCPU-minutes."]}}